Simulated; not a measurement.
{"material": "amorphous SiO₂/largely crystalline HfO₂ with an oxide layer of 75% In and 25% Ta", "family": "dipole layers between amorphous silica and largely crystalline hafnia", "design": {"dopant": "Ta", "codopant": "In", "share": 75}, "added_cations_1e14_per_cm2": {"In": 5.44, "Ta": 1.81}, "method": "Learned potentials made this structure. NEP89 quenched the two films, and PET-MAD relaxed them, and then, with every mass set to 25 u, melted the middle of the stack at 5000 K, held it at 3200 K for 4.5 ps, cooled it to 1400 K in 9 ps and then to 100 K, and relaxed it. r²SCAN at 500 eV (PAW, Γ point, dipole correction) then relaxed it for up to 12 steps, towards 0.12 eV/Å. Atoms tagged 0 stayed where the potentials put them, and those tagged 2 moved as one body. The undoped stacks' and crystalline oxides' values were calculated beforehand in the DFT code, with the same PAW files. A threshold shift is the vacuum step of a blank, which is the same stack with a layer of HfO₂, less this stack's.", "check_against_measurements": "This method missed its check: for six elements, differences between mean shifts were 0.32 V off, where 0.25 was allowed and predicting no change gives 0.44. That supports a large change's direction, and not its size. The other quantities are unchecked. No measured shift was compared for In.", "limits": "There is no silicon channel, gate metal or fixed charge, and the layer was put at the interface by hand. The potentials have no explicit long-range electrostatics. PET-MAD's energies favour large dipoles more than r²SCAN's do, so it probably exaggerates differences between layers. The slab's free faces can set its gap. The melt's height is fixed by an assumed volume for each oxide, which the added thickness mostly repeats.", "note": "This is one small glass. Its step scatters from glass to glass by 0.6 to 1.2 V, depending on the layer, so only the mean of many is a prediction. A state's shares are as the DFT code divides it among the atoms, and another division would give other shares.", "zero_of_the_shifts": "The blank only adds HfO₂ to HfO₂, which should shift nothing, yet its vacuum step lies 0.26 ± 0.05 V from that of the stack with no layer, for an unknown cause. So the zero of these shifts is unsure by about that much, and those from the blank were mostly more negative than the measured ones. This layer's mean shift is negative from the blank and positive from the stack with no layer, so the calculation doesn't show which way it moves a threshold.", "threshold_shift_of_all_cells_V": {"mean": -0.159, "standard_error": 0.066, "cells": 127, "mean_from_the_stack_with_no_layer": 0.106}, "r2SCAN": {"vacuum_step_hafnia_less_silica_eV": -2.421, "slab_gap_eV": 2.764, "highest_filled_state_shares": {"Si": 0.03, "O": 0.94, "Hf": 0.0, "In": 0.02, "Ta": 0.0}, "lowest_empty_state_shares": {"Si": 0.01, "O": 0.51, "Hf": 0.05, "In": 0.42, "Ta": 0.01}, "threshold_shift_V": 0.446, "largest_force_left_eV_per_angstrom": 0.072, "dopants": {"In": {"effective_coordination_number": 4.84, "oxygen_bond_angstrom": 2.121, "share_of_its_oxygens_on_Si": 0.41, "share_of_its_oxygens_on_Hf": 0.5}, "Ta": {"effective_coordination_number": 4.46, "oxygen_bond_angstrom": 1.896, "share_of_its_oxygens_on_Si": 0.11, "share_of_its_oxygens_on_Hf": 0.56}}, "Si_O_Si_bridges": 41, "oxygens_on_one_Si": 14, "O_O_bonds": 0}, "structure_from_the_learned_potentials": {"cell_angstrom": [10.5, 10.5, 29.0], "elements": "Si Si O O O Si O Si Si O O Si O O Si O O O O O O Si O O Si Si Si Si O O O Si O O O O Si O Si O O O O O Si O O O Si O O Si O Si O O Si O O O Si O Si O O O O O Si O Si O O O O Hf O Hf O Hf O O Hf O Hf Hf O O Hf O O O Hf O Hf O Hf O O O Hf O Hf O Hf Hf O Hf O O O O O O O O O O O O Hf O O O O Hf Hf O O Hf O O O Hf Hf Hf O Hf O O Hf O O O O O O O In O Ta O O O O O In In In O In O O Ta In O", "tags": "0110110001000111101101101011110110011101111111001001001110100000110001002121111122221222211212122111112211122121112121212212121212222122211122111111111111111111111111", "positions_angstrom": [[5.265, 9.789, 6.157], [7.505, 5.771, 9.219], [0.311, 4.511, 14.369], [4.364, 3.748, 6.562], [8.565, 5.212, 10.312], [1.041, 5.098, 12.958], [2.082, 4.79, 7.213], [4.171, 7.804, 8.171], [0.012, 1.104, 6.884], [2.523, 9.15, 11.544], [4.382, 6.175, 7.89], [0.307, 8.926, 5.893], [2.952, 1.602, 7.367], [6.801, 0.18, 13.044], [8.938, 9.016, 11.062], [4.982, 9.059, 12.205], [7.789, 3.576, 13.323], [5.263, 8.869, 7.535], [9.626, 2.69, 10.551], [9.067, 0.119, 11.042], [6.665, 4.502, 8.683], [3.872, 8.307, 11.268], [1.792, 2.931, 9.102], [0.81, 10.486, 5.996], [9.989, 1.388, 11.488], [8.231, 9.89, 6.13], [10.345, 7.799, 13.662], [6.45, 3.665, 12.514], [2.501, 4.492, 12.831], [0.946, 0.807, 11.122], [0.596, 0.721, 8.382], [7.098, 4.41, 16.451], [3.205, 1.088, 12.404], [3.448, 6.298, 5.521], [4.139, 8.991, 5.231], [7.368, 8.726, 11.288], [2.43, 0.281, 11.278], [6.428, 2.96, 10.994], [2.056, 1.378, 8.7], [4.001, 6.733, 11.615], [9.382, 8.294, 9.692], [10.039, 1.706, 13.029], [6.31, 6.54, 10.075], [5.947, 5.209, 12.33], [9.892, 4.272, 10.284], [0.007, 7.312, 18.187], [1.498, 8.148, 5.102], [10.365, 4.466, 8.689], [6.582, 9.15, 12.618], [6.758, 9.815, 5.471], [2.825, 8.132, 7.312], [5.744, 3.504, 9.59], [8.307, 6.558, 7.982], [2.994, 7.885, 5.705], [4.088, 8.286, 9.677], [2.974, 0.553, 9.746], [5.177, 5.778, 11.02], [8.932, 0.849, 6.521], [9.69, 8.238, 12.27], [9.318, 9.075, 5.203], [3.603, 5.219, 6.782], [0.397, 2.699, 6.774], [4.455, 2.186, 7.169], [5.073, 0.924, 6.332], [4.58, 4.511, 10.174], [0.265, 4.844, 11.548], [5.297, 2.321, 8.568], [10.45, 8.149, 7.311], [1.056, 3.74, 7.882], [6.963, 8.173, 13.85], [9.045, 8.014, 8.14], [8.076, 9.159, 7.563], [2.02, 5.636, 23.839], [6.995, 5.735, 15.589], [9.016, 5.636, 23.835], [8.957, 8.59, 18.621], [9.08, 9.818, 20.252], [3.778, 6.031, 19.794], [8.96, 7.084, 20.117], [7.259, 0.77, 19.812], [9.009, 2.826, 23.895], [2.015, 0.385, 23.845], [0.267, 1.677, 23.473], [0.271, 0.424, 21.889], [9.056, 3.212, 18.422], [9.022, 9.515, 22.375], [9.021, 0.387, 23.846], [0.266, 3.15, 22.086], [3.768, 6.926, 23.471], [5.444, 1.821, 19.996], [0.098, 9.964, 18.117], [5.518, 8.075, 23.898], [5.472, 3.312, 18.55], [5.513, 0.385, 23.831], [7.511, 7.63, 15.613], [7.276, 0.418, 21.888], [2.019, 4.263, 22.367], [9.071, 4.523, 20.013], [3.75, 4.597, 18.386], [2.069, 1.846, 19.975], [5.598, 8.588, 18.459], [5.414, 9.775, 20.228], [9.013, 4.261, 22.369], [7.254, 5.672, 21.889], [0.236, 5.969, 19.718], [3.777, 0.631, 19.785], [7.275, 2.228, 18.35], [5.511, 4.265, 22.371], [2.02, 2.828, 23.896], [7.192, 4.737, 18.119], [2.018, 8.078, 23.897], [7.359, 7.364, 18.089], [1.979, 6.992, 19.974], [2.902, 2.533, 15.709], [7.272, 8.396, 22.086], [5.595, 8.171, 16.348], [5.513, 5.633, 23.849], [5.582, 7.106, 19.939], [3.756, 0.416, 21.884], [1.888, 4.495, 20.218], [5.519, 9.507, 22.368], [5.51, 2.826, 23.896], [5.603, 4.56, 20.205], [3.769, 8.392, 22.078], [4.01, 10.081, 18.0], [3.763, 1.676, 23.465], [2.043, 3.378, 18.577], [3.765, 3.14, 22.07], [8.569, 3.678, 16.337], [7.267, 6.925, 23.473], [0.271, 8.396, 22.076], [0.272, 5.673, 21.884], [7.26, 3.146, 22.076], [0.308, 0.738, 19.76], [0.271, 6.929, 23.467], [2.02, 9.514, 22.369], [3.772, 5.669, 21.887], [7.279, 5.994, 19.764], [2.026, 9.812, 20.096], [3.816, 7.436, 18.235], [7.264, 1.679, 23.467], [9.023, 8.076, 23.898], [9.073, 1.811, 19.972], [5.225, 2.994, 13.434], [1.798, 7.841, 16.364], [9.683, 1.179, 15.722], [8.886, 8.964, 16.476], [3.751, 2.074, 18.111], [3.794, 7.255, 16.072], [5.739, 3.543, 16.465], [10.433, 10.094, 16.019], [9.484, 7.004, 14.833], [4.588, 0.274, 15.207], [1.053, 6.733, 13.34], [7.228, 9.891, 18.391], [0.254, 9.218, 14.372], [3.635, 3.949, 14.397], [4.971, 0.924, 13.268], [9.351, 2.921, 14.447], [0.556, 4.788, 17.902], [1.884, 8.476, 18.407], [2.951, 5.499, 15.59], [0.326, 2.235, 18.218], [3.438, 0.912, 16.444], [0.766, 5.972, 15.982], [1.816, 0.054, 16.287]]}, "structure_after_r2SCAN": {"cell_angstrom": [10.5, 10.5, 29.0], "elements": "Si Si O O O Si O Si Si O O Si O O Si O O O O O O Si O O Si Si Si Si O O O Si O O O O Si O Si O O O O O Si O O O Si O O Si O Si O O Si O O O Si O Si O O O O O Si O Si O O O O Hf O Hf O Hf O O Hf O Hf Hf O O Hf O O O Hf O Hf O Hf O O O Hf O Hf O Hf Hf O Hf O O O O O O O O O O O O Hf O O O O Hf Hf O O Hf O O O Hf Hf Hf O Hf O O Hf O O O O O O O In O Ta O O O O O In In In O In O O Ta In O", "tags": "0110110001000111101101101011110110011101111111001001001110100000110001002121111122221222211212122111112211122121112121212212121212222122211122111111111111111111111111", "positions_angstrom": [[5.265, 9.789, 6.157], [7.49, 5.785, 9.204], [0.213, 4.538, 14.294], [4.364, 3.748, 6.562], [8.546, 5.232, 10.308], [1.008, 5.077, 12.913], [2.082, 4.79, 7.213], [4.171, 7.804, 8.171], [0.012, 1.104, 6.884], [2.38, 9.098, 11.493], [4.382, 6.175, 7.89], [0.307, 8.926, 5.893], [2.952, 1.602, 7.367], [6.683, 0.226, 12.913], [8.79, 9.031, 10.975], [4.837, 9.092, 12.157], [7.605, 3.586, 13.389], [5.263, 8.869, 7.535], [9.529, 2.684, 10.466], [8.928, 0.128, 10.982], [6.665, 4.502, 8.683], [3.754, 8.299, 11.224], [1.792, 2.93, 9.103], [0.81, 10.486, 5.996], [9.886, 1.376, 11.384], [8.231, 9.89, 6.13], [10.213, 7.761, 13.501], [6.33, 3.728, 12.49], [2.481, 4.486, 12.903], [0.822, 0.745, 11.035], [0.596, 0.721, 8.382], [6.942, 4.418, 16.185], [2.999, 1.019, 12.447], [3.448, 6.298, 5.521], [4.139, 8.991, 5.231], [7.199, 8.798, 11.112], [2.296, 0.235, 11.254], [6.363, 2.967, 11.0], [2.056, 1.378, 8.7], [3.934, 6.728, 11.556], [9.371, 8.301, 9.676], [9.95, 1.71, 12.922], [6.269, 6.567, 10.014], [5.93, 5.283, 12.265], [9.852, 4.262, 10.247], [-0.117, 7.228, 17.855], [1.498, 8.148, 5.102], [10.365, 4.466, 8.689], [6.452, 9.202, 12.47], [6.758, 9.815, 5.471], [2.825, 8.132, 7.312], [5.724, 3.516, 9.573], [8.307, 6.558, 7.982], [2.994, 7.885, 5.705], [4.042, 8.32, 9.657], [2.946, 0.562, 9.78], [5.137, 5.809, 10.955], [8.932, 0.849, 6.521], [9.451, 8.164, 12.17], [9.318, 9.075, 5.203], [3.603, 5.219, 6.782], [0.397, 2.699, 6.774], [4.455, 2.186, 7.169], [5.073, 0.924, 6.332], [4.549, 4.521, 10.138], [0.268, 4.766, 11.5], [5.297, 2.321, 8.568], [10.45, 8.149, 7.311], [1.056, 3.74, 7.882], [6.877, 8.214, 13.67], [9.045, 8.014, 8.14], [8.076, 9.159, 7.563], [1.915, 5.63, 23.564], [6.818, 5.769, 15.37], [8.91, 5.63, 23.561], [8.867, 8.571, 18.346], [8.994, 9.812, 19.971], [3.655, 6.002, 19.516], [8.865, 7.078, 19.835], [7.182, 0.77, 19.542], [8.904, 2.82, 23.62], [1.909, 0.379, 23.57], [0.162, 1.671, 23.198], [0.166, 0.418, 21.614], [8.974, 3.204, 18.159], [8.917, 9.509, 22.101], [8.915, 0.381, 23.572], [0.161, 3.144, 21.812], [3.663, 6.92, 23.196], [5.39, 1.809, 19.807], [0.053, 9.925, 17.858], [5.412, 8.069, 23.623], [5.398, 3.298, 18.343], [5.408, 0.379, 23.557], [7.395, 7.643, 15.418], [7.17, 0.412, 21.614], [1.913, 4.257, 22.093], [8.944, 4.512, 19.755], [3.676, 4.567, 18.142], [1.978, 1.84, 19.647], [5.497, 8.559, 18.211], [5.277, 9.748, 19.941], [8.908, 4.255, 22.094], [7.148, 5.666, 21.614], [0.141, 5.926, 19.45], [3.689, 0.633, 19.55], [7.179, 2.216, 18.083], [5.406, 4.259, 22.097], [1.915, 2.822, 23.621], [7.022, 4.74, 17.858], [1.913, 8.072, 23.622], [7.244, 7.36, 17.811], [1.853, 6.994, 19.68], [2.548, 2.745, 15.991], [7.167, 8.39, 21.811], [5.458, 8.267, 16.097], [5.408, 5.627, 23.575], [5.481, 7.085, 19.676], [3.65, 0.41, 21.609], [1.792, 4.49, 19.915], [5.413, 9.501, 22.093], [5.405, 2.82, 23.621], [5.509, 4.554, 19.966], [3.664, 8.386, 21.804], [3.746, 10.059, 17.729], [3.658, 1.67, 23.19], [1.957, 3.343, 18.193], [3.66, 3.134, 21.796], [8.429, 3.713, 16.137], [7.162, 6.919, 23.198], [0.166, 8.39, 21.801], [0.167, 5.667, 21.609], [7.155, 3.14, 21.802], [0.213, 0.739, 19.495], [0.165, 6.923, 23.192], [1.914, 9.508, 22.095], [3.667, 5.663, 21.612], [7.177, 5.985, 19.496], [1.92, 9.812, 19.883], [3.717, 7.421, 17.984], [7.158, 1.673, 23.192], [8.918, 8.07, 23.624], [8.975, 1.811, 19.723], [5.037, 3.087, 13.316], [1.668, 7.973, 16.119], [9.527, 1.182, 15.564], [8.783, 8.978, 16.252], [3.772, 2.029, 17.952], [3.645, 7.367, 15.814], [5.558, 3.574, 16.2], [10.333, 10.106, 15.765], [9.367, 6.987, 14.692], [4.53, 0.678, 15.058], [0.952, 6.734, 13.202], [7.121, 9.869, 18.146], [0.115, 9.217, 14.129], [3.56, 3.952, 14.542], [4.881, 1.04, 13.017], [9.284, 2.943, 14.313], [0.392, 4.722, 17.673], [1.803, 8.503, 18.166], [2.782, 5.582, 15.549], [0.206, 2.185, 17.957], [3.282, 0.972, 16.292], [0.606, 6.062, 15.871], [1.704, 0.13, 15.879]]}, "run_times": ["melt and quench of 2 cells with the learned potential PET-MAD, 64 runs (166 atoms): 2,047 to 6,101 s each on 4 vCPUs (AMD EPYC, Intel Xeon).", "r²SCAN relaxation, 128 runs (166 atoms): 127 to 1,337 s each on 16 vCPUs (AMD EPYC, Intel Xeon).", "HSE06 single point, 4 runs (166 atoms): 655 to 1,292 s each on 16 vCPUs (AMD EPYC, Intel Xeon)."]}